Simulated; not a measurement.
{"formula": "NaVS2", "space_group": "R3m", "property": "refractive index and optical absorption", "method": {"name": "r²SCAN by independent particles, moved to HSE06's gap, without excitons, local fields, phonons or spin–orbit coupling", "program": "dft", "known_error": "We have no test on magnets, and in our tests on 54 other crystals with direct gaps over 1.2 eV, it missed the refractive index measured below the gap by 3% on average."}, "notes": ["HSE06 can open a false gap in a magnetic chalcogenide, pnictide or intermetallic compound of V, Cr, Fe, Co or Ni that is really a metal, or make a real gap far too wide: in one of our tests three times the measured one.", "The onsets share the error of HSE06's gap. In our tests on 44 magnetic insulators of 3d metals, HSE06 missed the measured gap, mostly an edge of absorption, by 0.7 eV on average, and was usually too wide.", "The remaining notes are on the crystal's structure and ground state.", "A real form can lie above another if it is made at high pressure or temperature. DFT can also misrank two forms, as r²SCAN puts rutile above anatase, and hcp Co above bcc.", "r²SCAN can choose the wrong magnetic order, or give one to a crystal that really has none."], "caution": "Some of these results are doubtful; see the notes after them.", "structure": {"cell": {"a": 3.543, "c": 20.115}, "sites": [["Na", "3a", 0, 0, 0], ["V", "3a", 0, 0, 0.1681], ["S", "3a", 0, 0, 0.5693], ["S", "3a", 0, 0, 0.7665]], "relaxed_in": "r²SCAN", "starting_structure": "a calculated one from the Materials Project"}, "values": {"refractive_index_at_long_wavelengths": 2.8, "electronic_permittivity": 7.82, "refractive_index_at_589_nm": 2.77, "refractive_index_at_589_nm_by_polarisation": {"across c": 2.94, "along c": 2.47}, "birefringence_at_long_wavelengths": 0.893, "birefringence_at_589_nm": 0.553, "abbe_number": null, "onset_of_direct_absorption_at_1_per_μm_eV": 1.68, "onset_above_band_gap_eV": 0.05, "onset_of_direct_absorption_at_10_per_μm_eV": 1.71, "direct_absorption_at_589_nm_per_μm": 17, "efficiency_of_an_ideal_solar_cell_0.5_μm_thick_by_direct_absorption_percent": 28.2}, "ground_state": {"method": "r²SCAN", "program": "dft", "energy_above_hull_meV_per_atom": 20, "magnetic_order": "antiferromagnetic", "kind_of_order_is_decided_in_this_method": false}, "notes_on_the_results": {"notes": ["Every transition is moved up by 1.39 eV, which makes the least direct gap 1.68 eV, as in HSE06. The band gap in HSE06 is 1.63 eV, and without phonons nothing is absorbed between the two.", "The transition across r²SCAN's least direct gap is weak: its Kane energy 2|p|²/m is 0.13 eV, as a mean over polarisations (0.20 across c and 0.00 along c). No transition at that point up to 3.0 eV higher has a mean Kane energy of 1 eV. But absorption is strong just above that gap, so the transition across the least direct gap doesn't describe the edge.", "The polarisations' onsets lie close together: their spread, from where one reaches 1 per μm to where all do, is 0.05 eV.", "Up to 9 eV, the mean ε₂, smoothed by 0.1 eV, has peaks of 8.2 at 1.9 eV and 8.3 at 6.0 eV.", "Light of 589 nm lies above the direct gap, so the index there is the real part of a complex one, which we haven't tested and which can change fast with the wavelength. The mean index doesn't rise from 656 nm to 486, where it is 3.37 and 1.96, so it has no Abbe number.", "Sunlight (AM1.5G) offers 24.6 mA/cm² above the band gap of 1.63 eV, of which a film 500 nm thick on a mirror, with no reflection at its front, absorbs 23.0. With only the radiative loss of a perfect absorber with that gap, a film's efficiency would be 28.2%. That is as uncertain as the absorption near the edge.", "The shift exceeds the gap that it corrects, so the strength of the absorption near the edge is uncertain. Where that absorption is strong, the index is uncertain too, even at long wavelengths. In a magnet one shift for all transitions is crude, and those within an ion's own shell, which colour many such crystals, are missing. Its magnetic order, with its orbitals, has less symmetry than the given structure, and so adds to any difference between polarisations. Domains, or warmth, would average that part out.", "The order of its spins splits polarisations that the given structure makes alike, so the spread of the onsets is unsure, and the birefringence may owe something to that order.", "The remaining notes are on the crystal's structure and ground state.", "The crystal lies 20 meV per atom above another structure of this formula, one from the Materials Project in space group R-3m.", "The magnetic order is undecided, since the lowest states are too close to rank with confidence.", "In its magnetic order, a distortion strains the crystal by up to 1.0% and shifts atoms by up to 0.03 Å, which is averaged out in the structure that is given.", "Calculated moments can open a gap as narrow as this crystal's in one that is really a metal, as r²SCAN's do in TaSe₂, though a real gap may also be wider."]}, "run_times": {"this_property": ["HSE06 single point with band energies (16 atoms, 36 k-points, bands at 6 k-points, spin-polarised): 1.7 min on 16 vCPUs (AMD EPYC).", "r²SCAN single point with independent-particle optics (16 atoms, 400 k-points, 146 bands, k·p interpolation between the k-points, spin-polarised): 2.5 min on 16 vCPUs (AMD EPYC).", "r²SCAN single point with independent-particle optics (16 atoms, 400 k-points, 1 k-point for the optics, 40 empty bands, spin-polarised): 99 s on 16 vCPUs (AMD EPYC).", "Together these used 95 vCPU-minutes."]}}